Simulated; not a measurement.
{"formula": "NbVCo2Ge2", "space_group": "Pm", "property": "magnetic ground state among collinear orders", "method": {"name": "r²SCAN", "program": "dft", "known_error": "On insulators without a U in our tests, it told rightly whether a magnet has a net moment or is an antiferromagnet in 124 of 135, missed measured ordered moments by 0.4 μB on average, and gave an order to 9 of 22 that really have none. Its competing phases and elements may have used any of our builds. Put on one zero, their energies agreed within 0.13 meV per atom in nine of ten, but about one magnetic run in fifty ended in another state."}, "notes": ["r²SCAN puts the magnetic metals Cr, Fe and Co too low in energy beside many of their compounds, so one that has been made can seem unstable, most of all where that element is among its competing phases.", "In an intermetallic compound, boride, carbide or silicide of a transition metal, the gap in r²SCAN can be too wide as well as too narrow."], "structure": {"cell": {"a": 7.884, "b": 3.943, "c": 11.825, "beta": 109.45}, "sites": [["Nb", "1a", 0, 0, 0], ["Nb", "1a", 0.2496, 0, 0.4972], ["Nb", "1a", 0.5022, 0, 0.0009], ["Nb", "1b", 0.1238, 0.5, 0.747], ["V", "1a", 0.7498, 0, 0.4989], ["V", "1b", 0.3763, 0.5, 0.251], ["V", "1b", 0.6264, 0.5, 0.7488], ["V", "1b", 0.8759, 0.5, 0.2503], ["Co", "1a", 0.0541, 0, 0.6192], ["Co", "1a", 0.3168, 0, 0.1299], ["Co", "1a", 0.5677, 0, 0.6243], ["Co", "1a", 0.8153, 0, 0.131], ["Co", "1b", 0.1865, 0.5, 0.3692], ["Co", "1b", 0.4427, 0.5, 0.8715], ["Co", "1b", 0.6865, 0.5, 0.3745], ["Co", "1b", 0.9309, 0.5, 0.872], ["Ge", "1a", 0.1257, 0, 0.2491], ["Ge", "1a", 0.3805, 0, 0.7473], ["Ge", "1a", 0.6276, 0, 0.2546], ["Ge", "1a", 0.8692, 0, 0.7465], ["Ge", "1b", 0.2523, 0.5, 0.0024], ["Ge", "1b", 0.5058, 0.5, 0.4993], ["Ge", "1b", 0.7518, 0.5, 0.0024], ["Ge", "1b", 0.9924, 0.5, 0.4937]], "relaxed_in": "r²SCAN", "starting_structure": "a calculated one from the Open Quantum Materials Database"}, "values": {"magnetic_order": "none", "kind_of_order_is_decided_in_this_method": true, "net_moment_μB_per_formula_unit": 0.0}, "ground_state": {"method": "r²SCAN", "program": "dft", "energy_above_hull_meV_per_atom": 15}, "notes_on_the_results": {"notes": ["No moments survive from a start with parallel spins."]}}